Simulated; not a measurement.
{"material": "amorphous Ga₀.₈Al₀.₂O₁.₀₉N₀.₂₇ on 4H-SiC", "family": "amorphous insulators on GaN and silicon carbide", "design": {"channel": "4H-SiC", "host": "Ga", "guest": "Al", "share": 0.2, "nitrogen": 0.2}, "what": "one cell of amorphous Ga₀.₈Al₀.₂O₁.₀₉N₀.₂₇", "formula": "Al11Ga44N15O60", "method": "Quenched from the melt with the learned potential PET-MAD, which also gave the vibrations, and relaxed with its cell in r²SCAN (our DFT code). The gap with vibrations is from one snapshot, so its difference from the gap at rest is noisy. A gap is at Γ. It passes over one filled level for every 20 anions, and up to as many empty ones that are spread over fewer than ten atoms. The optical permittivity is from r²SCAN in VASP.", "check_against_measurements": {"summary": "Barriers for holes were compared with 18 photoemission values from three groups, mostly of simple oxides on GaN. A change of insulator within one group's values was 0.63 eV off, against 1.03 eV for predicting no change, but among the metal oxides alone it was hardly better than predicting no change. Barriers for electrons failed the same check (1.6 eV off, no better than no change), and oxynitrides, the interface's own dipole and the other properties are unchecked.", "properties": {"barrier for holes": {"bar": "missed, with an error in a change of 0.63 eV, where 0.5 was allowed and predicting no change gives 1.03", "least_change_taken_as_resolved": "0.65 eV"}}, "failed": {"barrier for electrons": "an error in a change of 1.63 eV, against a bar of 0.50 and 1.60 for predicting no change"}}, "known_limit": "Against 12 measured cases on GaN and SiC, ten of this method's conduction edges were within about 0.8 eV, as often high as low. MgO's was about 3 eV too low, and that of an oxide of Al and Ti 1.5 eV too high. So a change in the barrier for electrons between insulators was no better than predicting none.", "caveats": ["By our own rule, a cell is partly crystallised if its cations' strongest Bragg peak is over half a perfect crystal's. Glassy ones have 0.15 to 0.4 of it, and some lie between.", "The hybrid's gaps of these glasses can miss those of real films by about 2 eV either way. Silica's is 9.9 eV against a measured 8.9 (Afanas'ev and Stesmans, 2000), and MgO's barriers on GaN are 2.3 eV for holes and 0.1 for electrons, against a measured 1.2 and 2.8 (Supardan and colleagues, 2019)."], "quench_ps": 13.8, "partly_crystallised": false, "density_g_cm3": 4.732, "optical_permittivity_zz": 3.747, "gap_ev": {"r2scan": 2.412, "hse06": 3.384, "dielectric_dependent_pbe0": 4.263, "dielectric_dependent_pbe0_with_vibrations": 4.287}, "cations": {"Al": {"anions_around": 4.0, "median_bond_angstrom": 1.783}, "Ga": {"anions_around": 4.386, "median_bond_angstrom": 1.915}}, "largest_force_left_ev_angstrom": 0.042, "structure_from_learned_potential": {"lattice_angstrom": [[11.696, 0.0, 0.0], [0.0, 11.696, 0.0], [0.0, 0.0, 11.696]], "sites_fractional": [["Ga", 0.8596, 0.0235, 0.8815], ["Ga", 0.4325, 0.3919, 0.6924], ["Ga", 0.4844, 0.4433, 0.403], ["O", 0.0798, 0.9577, 0.5918], ["O", 0.162, 0.9685, 0.9119], ["Ga", 0.3552, 0.1382, 0.6216], ["Al", 0.124, 0.4177, 0.3134], ["O", 0.4756, 0.9619, 0.3303], ["Ga", 0.2604, 0.7279, 0.9082], ["Ga", 0.8129, 0.5819, 0.0164], ["O", 0.305, 0.4697, 0.6414], ["Ga", 0.5786, 0.7036, 0.0769], ["O", 0.8972, 0.2641, 0.5881], ["O", 0.3138, 0.9729, 0.1469], ["Ga", 0.373, 0.8183, 0.1315], ["O", 0.0758, 0.9185, 0.3498], ["Ga", 0.6567, 0.4372, 0.1467], ["O", 0.2851, 0.2419, 0.52], ["N", 0.5435, 0.4828, 0.7685], ["O", 0.7467, 0.4206, 0.6783], ["O", 0.9758, 0.4188, 0.3091], ["N", 0.9649, 0.0943, 0.7734], ["Ga", 0.3146, 0.5746, 0.2371], ["Ga", 0.6629, 0.7664, 0.5186], ["Ga", 0.4454, 0.3228, 0.1727], ["N", 0.6993, 0.6185, 0.1297], ["O", 0.5478, 0.4417, 0.5468], ["Ga", 0.5925, 0.4062, 0.8992], ["O", 0.2791, 0.8231, 0.769], ["Ga", 0.8317, 0.4568, 0.8145], ["N", 0.9306, 0.3443, 0.8515], ["O", 0.3248, 0.7885, 0.285], ["Ga", 0.1173, 0.5677, 0.0729], ["O", 0.5411, 0.8464, 0.1261], ["O", 0.0989, 0.734, 0.9352], ["O", 0.3798, 0.0989, 0.9322], ["Ga", 0.117, 0.0959, 0.8286], ["O", 0.1156, 0.3138, 0.6968], ["N", 0.8649, 0.1783, 0.258], ["O", 0.0746, 0.0913, 0.1493], ["O", 0.9771, 0.7591, 0.715], ["O", 0.0341, 0.3279, 0.0969], ["Al", 0.2622, 0.5369, 0.5137], ["Ga", 0.6699, 0.9832, 0.692], ["O", 0.8152, 0.4326, 0.1625], ["O", 0.5444, 0.0668, 0.0998], ["Ga", 0.9067, 0.0585, 0.141], ["Ga", 0.916, 0.3166, 0.1994], ["Ga", 0.0672, 0.6709, 0.616], ["Ga", 0.4713, 0.6242, 0.7964], ["Al", 0.8099, 0.9531, 0.3807], ["Al", 0.6397, 0.5245, 0.6424], ["Ga", 0.3329, 0.9279, 0.3785], ["O", 0.5836, 0.4831, 0.286], ["O", 0.7964, 0.5796, 0.3614], ["Ga", 0.6615, 0.6242, 0.2956], ["O", 0.3396, 0.2069, 0.1328], ["Ga", 0.106, 0.0317, 0.4592], ["O", 0.7899, 0.1046, 0.0146], ["O", 0.8769, 0.9294, 0.2412], ["Al", 0.8845, 0.6837, 0.427], ["O", 0.6001, 0.243, 0.9015], ["O", 0.4638, 0.2374, 0.6971], ["Ga", 0.9066, 0.5502, 0.2446], ["Al", 0.0513, 0.3422, 0.9459], ["O", 0.959, 0.5882, 0.0927], ["O", 0.8763, 0.0363, 0.4909], ["N", 0.7075, 0.6696, 0.6367], ["Al", 0.5579, 0.0081, 0.4487], ["Al", 0.9976, 0.8348, 0.2546], ["O", 0.0592, 0.1898, 0.4571], ["Ga", 0.9375, 0.983, 0.6483], ["Ga", 0.7409, 0.2818, 0.5966], ["N", 0.6769, 0.0335, 0.3354], ["O", 0.3242, 0.5857, 0.861], ["N", 0.5857, 0.7296, 0.3845], ["O", 0.4271, 0.3061, 0.3357], ["O", 0.4586, 0.6908, 0.6598], ["Ga", 0.3267, 0.7682, 0.6321], ["O", 0.5208, 0.4342, 0.0365], ["Ga", 0.0698, 0.8798, 0.9967], ["O", 0.1017, 0.8523, 0.1466], ["Ga", 0.1404, 0.2998, 0.5461], ["Ga", 0.7007, 0.1949, 0.2937], ["N", 0.1573, 0.2212, 0.9396], ["Ga", 0.1691, 0.9877, 0.2238], ["Ga", 0.315, 0.9641, 0.8507], ["O", 0.1613, 0.4357, 0.4595], ["O", 0.2561, 0.6445, 0.0613], ["Ga", 0.2172, 0.4678, 0.7917], ["O", 0.8108, 0.8143, 0.4455], ["O", 0.3439, 0.446, 0.1442], ["Al", 0.2973, 0.2127, 0.8631], ["Al", 0.5681, 0.1633, 0.7757], ["O", 0.7346, 0.4517, 0.9471], ["Ga", 0.3976, 0.5492, 0.0257], ["N", 0.2661, 0.0961, 0.7484], ["Ga", 0.8981, 0.1903, 0.4391], ["O", 0.5136, 0.6553, 0.944], ["O", 0.9307, 0.9497, 0.0043], ["O", 0.441, 0.6531, 0.1557], ["O", 0.1054, 0.5724, 0.7405], ["Ga", 0.5857, 0.965, 0.2173], ["O", 0.7399, 0.2552, 0.4387], ["O", 0.1272, 0.4749, 0.9415], ["Ga", 0.0089, 0.6521, 0.8368], ["O", 0.9629, 0.6989, 0.2967], ["O", 0.5511, 0.0158, 0.7859], ["O", 0.3303, 0.3563, 0.8296], ["O", 0.1564, 0.541, 0.2314], ["N", 0.366, 0.5624, 0.3952], ["Ga", 0.6489, 0.1759, 0.041], ["O", 0.2142, 0.6748, 0.5596], ["O", 0.35, 0.8407, 0.9719], ["N", 0.2412, 0.0566, 0.3629], ["Al", 0.3953, 0.0788, 0.0782], ["O", 0.1863, 0.2877, 0.2696], ["O", 0.9684, 0.6138, 0.5204], ["Ga", 0.9673, 0.2555, 0.7286], ["O", 0.3741, 0.8331, 0.4977], ["Ga", 0.4298, 0.716, 0.3944], ["O", 0.4523, 0.0771, 0.5213], ["N", 0.6174, 0.2748, 0.1698], ["Ga", 0.2979, 0.2113, 0.3616], ["O", 0.6315, 0.9225, 0.5514], ["N", 0.8528, 0.622, 0.8589], ["Ga", 0.8124, 0.7417, 0.7352], ["Ga", 0.164, 0.2237, 0.1124], ["N", 0.8082, 0.9187, 0.7483], ["O", 0.6884, 0.158, 0.6811]]}, "structure_after_r2scan": {"lattice_angstrom": [[12.132, -0.091, 0.036], [-0.091, 11.519, 0.173], [0.036, 0.173, 11.391]], "sites_fractional": [["Ga", 0.8587, 0.0187, 0.8835], ["Ga", 0.4305, 0.3983, 0.6931], ["Ga", 0.4808, 0.4469, 0.4022], ["O", 0.0769, 0.9634, 0.5983], ["O", 0.1602, 0.9695, 0.9134], ["Ga", 0.3559, 0.1428, 0.6165], ["Al", 0.1215, 0.4138, 0.307], ["O", 0.4733, 0.978, 0.3263], ["Ga", 0.2601, 0.7342, 0.9066], ["Ga", 0.8166, 0.5805, 0.0227], ["O", 0.3051, 0.4765, 0.6425], ["Ga", 0.5825, 0.7067, 0.0772], ["O", 0.8951, 0.2648, 0.5836], ["O", 0.3091, 0.9664, 0.1407], ["Ga", 0.3718, 0.8119, 0.121], ["O", 0.0751, 0.9141, 0.3556], ["Ga", 0.6621, 0.4373, 0.1507], ["O", 0.2838, 0.2357, 0.5047], ["N", 0.5398, 0.4852, 0.7711], ["O", 0.741, 0.4155, 0.6813], ["O", 0.9776, 0.4143, 0.3089], ["N", 0.9644, 0.093, 0.7763], ["Ga", 0.3121, 0.5757, 0.2287], ["Ga", 0.6568, 0.7647, 0.5251], ["Ga", 0.4554, 0.326, 0.1704], ["N", 0.7003, 0.6212, 0.1298], ["O", 0.5425, 0.4464, 0.5485], ["Ga", 0.5974, 0.4049, 0.8988], ["O", 0.2652, 0.8239, 0.7613], ["Ga", 0.8311, 0.4574, 0.8131], ["N", 0.9399, 0.3564, 0.8412], ["O", 0.3336, 0.7853, 0.2815], ["Ga", 0.1159, 0.5928, 0.0737], ["O", 0.5373, 0.846, 0.1257], ["O", 0.0992, 0.73, 0.9388], ["O", 0.3741, 0.1101, 0.9383], ["Ga", 0.1166, 0.0983, 0.8191], ["O", 0.1158, 0.289, 0.6905], ["N", 0.8638, 0.1744, 0.2575], ["O", 0.0667, 0.0819, 0.1506], ["O", 0.9779, 0.7624, 0.7116], ["O", 0.0196, 0.3227, 0.0892], ["Al", 0.2589, 0.5366, 0.5078], ["Ga", 0.6702, 0.9812, 0.6992], ["O", 0.8174, 0.4401, 0.1627], ["O", 0.5449, 0.0655, 0.0937], ["Ga", 0.9036, 0.0534, 0.1434], ["Ga", 0.9094, 0.3182, 0.1971], ["Ga", 0.0687, 0.6743, 0.611], ["Ga", 0.4803, 0.6335, 0.7927], ["Al", 0.8046, 0.948, 0.3865], ["Al", 0.6379, 0.5195, 0.645], ["Ga", 0.3356, 0.9277, 0.3663], ["O", 0.5865, 0.4836, 0.2883], ["O", 0.7937, 0.574, 0.3687], ["Ga", 0.665, 0.6246, 0.3003], ["O", 0.3589, 0.1981, 0.1624], ["Ga", 0.1115, 0.0304, 0.458], ["O", 0.7879, 0.0976, 0.0149], ["O", 0.8769, 0.9234, 0.2492], ["Al", 0.8756, 0.6748, 0.4445], ["O", 0.6031, 0.2422, 0.8977], ["O", 0.4587, 0.2408, 0.7006], ["Ga", 0.9091, 0.5513, 0.2542], ["Al", 0.054, 0.3524, 0.9399], ["O", 0.9603, 0.5984, 0.0993], ["O", 0.8708, 0.0329, 0.4951], ["N", 0.7037, 0.6667, 0.6467], ["Al", 0.5547, 0.0069, 0.4519], ["Al", 0.9946, 0.8317, 0.2645], ["O", 0.0562, 0.1853, 0.4491], ["Ga", 0.9358, 0.9832, 0.6493], ["Ga", 0.7447, 0.2795, 0.5936], ["N", 0.6762, 0.0255, 0.337], ["O", 0.3344, 0.5934, 0.871], ["N", 0.5857, 0.7306, 0.385], ["O", 0.4286, 0.3125, 0.3351], ["O", 0.4514, 0.6982, 0.6545], ["Ga", 0.3201, 0.7685, 0.6268], ["O", 0.5263, 0.4305, 0.0404], ["Ga", 0.0655, 0.8787, 0.9971], ["O", 0.0945, 0.8443, 0.1507], ["Ga", 0.1446, 0.2876, 0.5373], ["Ga", 0.7046, 0.1892, 0.2936], ["N", 0.1542, 0.2263, 0.9379], ["Ga", 0.1668, 0.9792, 0.2211], ["Ga", 0.3105, 0.9696, 0.8516], ["O", 0.1621, 0.4326, 0.4547], ["O", 0.2552, 0.6706, 0.0727], ["Ga", 0.2287, 0.4838, 0.8014], ["O", 0.805, 0.8072, 0.4558], ["O", 0.3453, 0.4464, 0.1355], ["Al", 0.2926, 0.2173, 0.865], ["Al", 0.5639, 0.1622, 0.7726], ["O", 0.735, 0.4487, 0.9471], ["Ga", 0.4121, 0.5468, 0.0205], ["N", 0.266, 0.0998, 0.7479], ["Ga", 0.8998, 0.1877, 0.4362], ["O", 0.5292, 0.6572, 0.9387], ["O", 0.9294, 0.9424, 0.0072], ["O", 0.444, 0.65, 0.1459], ["O", 0.1159, 0.5813, 0.7427], ["Ga", 0.5847, 0.963, 0.2171], ["O", 0.7438, 0.257, 0.4341], ["O", 0.1316, 0.4855, 0.949], ["Ga", 0.0108, 0.6507, 0.8353], ["O", 0.9623, 0.6943, 0.3166], ["O", 0.5546, 0.0128, 0.7948], ["O", 0.3284, 0.3636, 0.8349], ["O", 0.1577, 0.5419, 0.2285], ["N", 0.3654, 0.5623, 0.3909], ["Ga", 0.6521, 0.1729, 0.039], ["O", 0.2094, 0.6774, 0.5468], ["O", 0.3601, 0.8461, 0.9561], ["N", 0.2405, 0.0522, 0.3569], ["Al", 0.3992, 0.0782, 0.0847], ["O", 0.1822, 0.2859, 0.2556], ["O", 0.958, 0.6039, 0.5415], ["Ga", 0.9678, 0.2561, 0.7239], ["O", 0.3777, 0.8365, 0.4933], ["Ga", 0.4338, 0.7151, 0.3941], ["O", 0.4608, 0.0797, 0.5308], ["N", 0.6265, 0.2723, 0.1696], ["Ga", 0.3035, 0.2079, 0.3355], ["O", 0.6274, 0.9201, 0.5575], ["N", 0.8597, 0.6207, 0.861], ["Ga", 0.8154, 0.7399, 0.7374], ["Ga", 0.1408, 0.2204, 0.1083], ["N", 0.8065, 0.9162, 0.7513], ["O", 0.683, 0.1562, 0.6784]]}, "run_times": ["r²SCAN and HSE06 on the channel's crystal in our DFT code (8 atoms): 8 s on 16 vCPUs (Intel Xeon).", "melt, quench and vibrations of the glass with PET-MAD, 6 runs (130 atoms): 993 to 3,132 s each on 4 vCPUs (AMD EPYC, Intel Xeon).", "r²SCAN relaxation of the glass in our DFT code, 6 runs (130 atoms): 230 to 452 s each on 16 vCPUs (Intel Xeon).", "levels of the glass in our DFT code, once with HSE06 and twice with dielectric-dependent PBE0, 6 runs (130 atoms): 553 to 973 s each on 16 vCPUs (AMD EPYC, Intel Xeon).", "melt and quench of the insulator on the channel with PET-MAD, 10 runs (297 atoms): 1,329 to 4,866 s each on 16 vCPUs (AMD EPYC).", "r²SCAN relaxation of the stack in our DFT code, 10 runs (393 atoms): 196 to 638 s each on 16 vCPUs (Intel Xeon)."]}